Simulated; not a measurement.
{"formula": "Li15MgCd4", "space_group": "P4/mmm", "property": "magnetic ground state among collinear orders", "method": {"name": "r²SCAN", "program": "dft", "known_error": "On metals with no moment on V to Ni or in an f shell in our tests, it told rightly whether a magnet has a net moment or is an antiferromagnet in 4 of 7, gave moments to 7 of 18 that have no magnetic order, and made weak magnets' moments several times too large. Its competing phases and elements may have used any of our builds. Put on one zero, their energies agreed within 0.13 meV per atom in nine of ten, but about one magnetic run in fifty ended in another state."}, "notes": ["The moments are spins alone, and a site's is that within a sphere whose radius is about 0.4 of its atom's shortest bond.", "A label such as Li1 counts that element's sites, in the structure's order.", "The polarisation is averaged over about 0.1 eV."], "caution": "Some of these results are doubtful; see the notes after them.", "values": {"magnetic_order": "ferromagnetic", "kind_of_order_is_decided_in_this_method": false, "net_moment_μB_per_formula_unit": 1.05, "magnetisation_T": 0.032, "site_moments_μB": {"Li1": 0.04, "Li2": 0.04, "Li3": 0.05, "Li4": 0.05, "Li5": 0.04, "Li6": 0.04}, "spin_polarisation_at_fermi_level_percent": 24, "list_of_orders": [{"order": "parallel spins", "energy_meV_per_magnetic_atom": 0}, {"order": "no moments", "energy_meV_per_magnetic_atom": 2.5}]}, "structure": {"cell": {"a": 4.271, "c": 20.689}, "sites": [["Li", "1a", 0, 0, 0], ["Li", "2e", 0, 0.5, 0.5], ["Li", "2g", 0, 0, 0.2058], ["Li", "2g", 0, 0, 0.4017], ["Li", "4i", 0, 0.5, 0.108], ["Li", "4i", 0, 0.5, 0.3037], ["Mg", "1c", 0.5, 0.5, 0], ["Cd", "2h", 0.5, 0.5, 0.2053], ["Cd", "2h", 0.5, 0.5, 0.4014]], "relaxed_in": "r²SCAN", "starting_structure": "a calculated one from the Alexandria database"}, "ground_state": {"method": "r²SCAN", "program": "dft", "energy_above_hull_meV_per_atom": 15}, "notes_on_the_results": {"notes": ["By their coarse meshes of k-points, the list's energies can be several meV off.", "The magnetic order is undecided, since the lowest states are too close to rank with confidence. One of them has no moments, and the values are for another. DFT often gives a metal weak moments that the real one lacks, so this one's may not be real.", "No state is clearly lower than this one, of those found from 11 collinear starts. The list's distances and energies, per Li, are from rougher runs with fewer k-points, on the structure relaxed from parallel spins. With the two compared states relaxed and with the full k-points, the best other state lies 2.6 meV per Li higher. One rougher run, whose opposed spins are slight within the atomic spheres, ended 0.5 meV per Li above parallel spins, and isn't counted among the other states."]}}